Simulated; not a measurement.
{"formula": "Dy2FeC4", "space_group": "Ibam", "property": "electric field gradients and quadrupole couplings", "method": {"name": "r²SCAN", "program": "our DFT code", "known_error": "In our tests on 74 crystals, none a known magnet or with a U, 83 quadrupole couplings lay typically 10% from the measured ones, but small ones can be far off, and in four salts with nearly degenerate d orbitals Fe's Mössbauer splittings were mostly 1.6 to 3 times too large."}, "notes": ["The gradients are for atoms at rest. Vzz is the tensor's principal value of largest size. A site's number counts its element's sites in the structure's order.", "The gradients are those of the magnetic state, whose order, uneven filling of the orbitals or slight distortion can give a site a gradient or an asymmetry that the structure's symmetry forbids. Where it makes a site's atoms differ, the largest is given.", "In our tests on five metals of lanthanides with 4f in the core, each relaxed in both codes, our DFT code's and VASP's gradients at atoms other than the lanthanide and Pt differed by up to a quarter, and small ones and their asymmetries by more.", "The remaining notes are on the crystal's structure and ground state.", "Dy is calculated as trivalent, with its 4f electrons held in the core, so their moment and levels are left out. Its PAW file is pslibrary's, regenerated with an added f projector that was set by agreement with VASP."], "caution": "Some of these results are doubtful; see the notes after them.", "values": {"sites": {"Dy": {"Vzz_1e21_V_per_m2": null}, "Fe": {"Vzz_1e21_V_per_m2": -7.69, "asymmetry": 0.32}, "C1": {"Vzz_1e21_V_per_m2": -2.0, "asymmetry": 0.44, "Vzz_axis": "towards a neighbouring C"}, "C2": {"Vzz_1e21_V_per_m2": -3.45, "asymmetry": 0.42, "Vzz_axis": "towards a neighbouring C"}}}, "structure": {"cell": {"a": 7.446, "b": 9.61, "c": 5.005}, "sites": [["Dy", "8j", 0.1577, 0.3557, 0], ["Fe", "4a", 0, 0, 0.25], ["C", "8j", 0.1628, 0.6284, 0], ["C", "8j", 0.1655, 0.0778, 0]], "relaxed_in": "r²SCAN", "starting_structure": "a calculated one from the Materials Project"}, "ground_state": {"method": "r²SCAN", "program": "our DFT code", "energy_above_hull_meV_per_atom": 0, "magnetic_order_without_4f_moments": "antiferromagnetic"}, "notes_on_the_results": {"notes": ["In 10²¹ V/m², Vzz comes out as +8.56 (asymmetry 0.04) at Dy. That isn't given as a value, since the 4f electrons are frozen as a round shell, which leaves out their own gradient.", "By Löwdin's projections, C1's p orbital along the axis of Vzz holds 1.15 electrons, and the two across it 1.10 each on average; C2's p orbital along the axis of Vzz holds 1.18 electrons, and the two across it 1.05 each on average. These counts move charge from anions to cations, so they compare only between sites with like neighbours, and to about 0.03 electron. In our tests an imbalance of under 0.2 electron followed the gradient poorly.", "At Fe, a coarser mesh of k-points may change the gradient by up to a quarter, or by 0.04 × 10²¹ V/m² where it is small.", "The remaining notes are on the crystal's structure and ground state.", "DFT often gives a metal weak moments, outside its 4f shells, that the real one lacks, so this one's may not be real."]}, "run_times": {"this_property": ["Our DFT code, r²SCAN single point with electric field gradients, 2 runs (28 atoms, spin-polarised): 37 s (180 k-points) and 45 s (300 k-points) on 16 vCPUs (AMD EPYC).", "Our DFT code, r²SCAN single point (28 atoms, 288 k-points, spin-polarised): 1.8 min on 16 vCPUs (AMD EPYC).", "Together these used 51 vCPU-minutes."]}}